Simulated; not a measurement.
{"formula": "Cs4TeS", "space_group": "P4/mmm", "property": "spin–orbit splittings at the band edges", "method": {"name": "r²SCAN with spin–orbit coupling", "program": "dft", "known_error": "In our tests on 11 semiconductors with no atom heavier than tellurium, r²SCAN's split-off energies were typically 5% under the measured ones (in Carrier and Wei, arXiv:cond-mat/0403409), while its gaps are usually too narrow, and its spin splittings have had only one test against measurement (Sakano et al., arXiv:1205.3005)."}, "notes": ["The bands, and so the gap, were made self-consistent with spin–orbit coupling, with no atom moved.", "The crystal has an inversion, which with time reversal keeps every level twofold, so no band's spins are split.", "The remaining notes are on the crystal's structure and ground state.", "The gap in r²SCAN+rVV10 is typically 20 to 30% too narrow, by our tests."], "values": {"r²SCAN_gap_without_the_coupling_eV": 2.18, "r²SCAN_gap_with_the_coupling_eV": 2.1, "valence_top_at": "Γ", "conduction_bottom_at": "Γ", "valence_spin_splitting_meV": 0, "valence_spin_splitting_coefficient_α_eV_Å": 0, "conduction_spin_splitting_meV": 0, "conduction_spin_splitting_coefficient_α_eV_Å": 0}, "structure": {"cell": {"a": 5.93, "c": 8.61}, "sites": [["Cs", "4i", 0, 0.5, 0.2705], ["Te", "1a", 0, 0, 0], ["S", "1d", 0.5, 0.5, 0.5]], "relaxed_in": "r²SCAN+rVV10", "starting_structure": "a calculated one from the Open Quantum Materials Database"}, "ground_state": {"method": "r²SCAN+rVV10", "program": "dft", "energy_above_hull_meV_per_atom": 34, "magnetic_order": "none"}, "notes_on_the_results": {"notes": ["Without the coupling, neither edge is a threefold level that lies clear of the other bands, so no split-off energy is given."]}, "run_times": {"this_property": ["r²SCAN single point, 2 runs (6 atoms): 7 s (36 k-points) and 10 s (150 k-points) on 4 vCPUs (Intel Xeon).", "r²SCAN single point with band energies, 2 runs (6 atoms, 36 k-points): 8 s (bands at 22 k-points) and 17 s (bands at 65 k-points) on 4 vCPUs (Intel Xeon).", "r²SCAN+SOC single point with band energies (6 atoms, 36 k-points, with a search for the band edges over many further k-points): 7 s on 16 vCPUs (Intel Xeon).", "Together these used 4.7 vCPU-minutes."]}}